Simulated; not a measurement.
{"formula": "PbS", "space_group": "Fm-3m", "property": "point defect", "of": {"defect": "interstitial Fe"}, "method": {"name": "HSE06 supercell at one k-point, with the atoms relaxed from where r²SCAN+rVV10 left them after a search in PBEsol, and corrected for its size, with r²SCAN+rVV10's changes of energy in a larger supercell of 128 atoms", "program": "VASP 6.6.1, with our DFT code for the band gap and the permittivities, and pydefect 0.10.1 for the correction", "known_error": "Twelve levels of V to Ni in five semiconductors, none an oxide or halide, lay 0.2 eV too near the valence band on average and up to 0.75; those tests had no larger supercell and no relaxation in the hybrid. This method failed a later check on impurities in Ge, which was that check's only host with a gap under 1 eV. It missed 9 of 19 measured levels, and we allowed at most a fifth. With each missed one put at a band edge, it was off by 31% of the gap on average, and a guess of mid-gap by 24%. That leaves out 11 more, which it hadn't settled or hadn't been run for."}, "notes": ["Charges from +4 to 0 were calculated, in a supercell of 54 atoms whose images lie 12.6 Å apart. There, at one mean-value k-point, away from Γ, VASP relaxed 24 defect structures with PBEsol, and then, with r²SCAN+rVV10, the best at each charge that the defect held. A relaxation stops, often at its first step in the second functional, once it is predicted to gain under 4 meV more in the first or 8 meV in the second, and that gain is counted. One that runs out of steps may have up to 50 meV left. The size correction (after Kumagai and Oba) uses a static permittivity of over 200.", "Where Fe has a partly filled d or f shell, its levels are less sure, since its starting structures and spins come from semilocal functionals, and a hybrid too can misplace such a shell.", "Only its likeliest places were calculated, so a lower one may have been missed. Only the nearest neighbours are listed, so longer bonds may be left out.", "The remaining notes are on the crystal's structure and ground state.", "The ground state's two gaps alone don't show whether spin–orbit coupling has inverted the bands.", "Without spin–orbit coupling, the gap in r²SCAN+rVV10 of a compound of Pb, Bi or Po can be far wider than the real one, as it is in PbTe and Bi₂Te₃.", "With spin–orbit coupling a gap in r²SCAN+rVV10 is usually too narrow, unless the bands are inverted, so it needn't be nearer the real one than the gap without."], "caution": "Some of these results are doubtful; see the notes after them.", "structure": {"cell": {"a": 5.941}, "sites": [["Pb", "4a", 0, 0, 0], ["S", "4b", 0.5, 0.5, 0.5]], "relaxed_in": "r²SCAN+rVV10", "starting_structure": "a measured one from the Crystallography Open Database"}, "values": {"host_band_gap_eV": 0.81, "stable_charges": null, "transition_levels": [{"charges": "+2/+1", "above_valence_band_eV": null, "below_conduction_band_eV": null}, {"charges": "+1/0", "above_valence_band_eV": null, "below_conduction_band_eV": null}]}, "ground_state": {"method": "r²SCAN+rVV10", "program": "our DFT code", "energy_above_hull_meV_per_atom": 0, "magnetic_order": "none"}, "notes_on_the_results": {"notes": ["VASP then relaxed the perfect cell and six of the defect's structures in HSE06, on the same lattice but without dispersion forces. The perfect cell's atoms hardly moved. The valence-band top is the perfect cell's highest level, moved by r²SCAN's step from its k-point to the true top, and the gap of 0.8 eV is HSE06's by our DFT code. These values leave out spin–orbit coupling, which narrows the ground state's gap by 0.48 eV.", "With r²SCAN+rVV10, VASP also relaxed the states that are stable or nearly so in a larger supercell, of 128 atoms whose images lie 16.8 Å apart, and corrected them likewise. That changed their energies by +0.03 eV at +3, +0.01 eV at +2, +0.08 eV at +1 and +0.19 eV at 0. HSE06 wasn't run in that cell, and its energies at those charges are given the same changes.", "As the Fermi level rises through the gap, the defect's charge seems to go from +2 to +1, then 0. (+2/+1) isn't settled: at a charge of +1, a further electron may well be held like the one before it, but this method can't show by how much. (+1/0) isn't settled: at a charge of +1, a further electron may well be held like the one before it, but this method can't show by how much. It isn't known whether the defect can turn negative.", "Counting from the valence-band top, the study from r²SCAN+rVV10's energies, in the same gap, has (+3/+2) at 0.14 eV; (+2/+1) at 0.71 eV; (+1/0) not settled.", "At a charge of +2, with four unpaired electrons and 92% of the atoms' spin on one Fe, it has 4 S at 2.34 to 2.47 Å.", "The defect's own relaxation in HSE06 gained 0.05 eV at +4, 0.01 eV at +3, 0.04 eV at +2, 0.03 eV at +1 and 0.03 eV at 0.", "These further numbers aren't settled. By HSE06's own states, at +4, +3, +2, +1 and 0, (+2/+1) lies 0.17 eV inside the conduction band, and (+1/0) lies 0.39 eV inside the conduction band. The energy of so spread an electron depends on the cell. At its one k-point, the perfect crystal's lowest empty level lies 0.42 eV above the conduction-band bottom, and the electron gains up to 0.09 eV by exchange with itself.", "This defect has settled charges or levels only in r²SCAN+rVV10, so no other functional confirms them.", "Across a series of dopants between the atoms in this crystal, r²SCAN+rVV10 and HSE06 mostly agree on the trend of the levels that both give as values. Among 5 dopants, 10 pairs of those levels have the same charges and lie at least 5% of the gap apart in some functional, and both put 9 of these pairs in the same order. That leaves out any level that one of them doesn't settle, on which they may agree less. DD-RSH-CAM has too few of those levels to be compared."]}, "run_times": {"this_property": ["Our DFT code, r²SCAN single point, 2 runs (2 atoms): 3 s (6×6×6 k-mesh) and 3 s (9×9×9 k-mesh) on 4 vCPUs.", "Our DFT code, r²SCAN single point with band energies, 3 runs (2 atoms): from 2 s (432 k-points, bands at 12 k-points) to 4 s (7×7×7 k-mesh, bands at 4 k-points) on 4 vCPUs (AMD EPYC), summing to 10 s.", "Our DFT code, HSE06 single point with band energies (2 atoms, 7×7×7 k-mesh, bands at 1 k-point): 10 s on 16 vCPUs (AMD EPYC).", "Our DFT code, r²SCAN DFPT Γ-point phonons, permittivity and Born charges with their ground state (2 atoms, 9×9×9 k-mesh, further k-points of its own for the field's response): 24 s on 4 vCPUs (AMD EPYC).", "Our DFT code, r²SCAN DFPT Γ-point phonons with their ground state (2 atoms, 14×14×14 k-mesh): 8 s on 16 vCPUs (AMD EPYC).", "pydefect, finite-size charge corrections, 34 runs: 1 to 3 s each on 4 vCPUs, summing to 75 s.", "Its runs, timed or not, include those on the perfect crystal, and the semilocal search for the defect's structures."]}}